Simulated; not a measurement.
{"formula": "Ca4Cd3In", "space_group": "I4/mmm", "property": "relaxed structure and formation energy", "method": {"name": "r²SCAN", "program": "dft", "known_error": "On alloys and other crystals with few anions or none in our tests, it missed measured formation enthalpies by 0.05 eV per atom and volumes by 1.5% on average. Its competing phases and elements may have used any of our builds. Put on one zero, their energies agreed within 0.13 meV per atom in nine of ten, but about one magnetic run in fifty ended in another state."}, "notes": ["A learned potential took the relaxation's first steps, and DFT finished it. No distortion of lower symmetry was looked for, except any that an order of spins or orbitals brings, so the crystal may be unstable against one.", "The hull is built from a list of measured and predicted phases of these elements, in the same method. Most of those were relaxed by a learned potential and then loosely by DFT, which in a few left the potential's cell as it was.", "The states at the Fermi level are averaged over about 0.1 eV.", "A label such as Cd1 counts that element's sites, in the structure's order.", "The formation energy is relative to fcc Ca, hcp Cd and tetragonal In.", "Our list of phases has no other structure of this formula, so none was compared."], "values": {"formation_energy_eV_per_atom": -0.436, "energy_above_hull_meV_per_atom": 0, "cohesive_energy_eV_per_atom": 2.18, "band_gap_eV": 0.0, "states_at_fermi_level_per_eV_per_atom": 0.54, "unenhanced_sommerfeld_coefficient_mJ_per_K2_per_mol_of_atoms": 1.28, "density_g_per_cm3": 4.55, "volume_Å3_per_atom": 27.92, "magnetic_order": "none", "dimensions_of_bonding": 3, "is_polar": false, "nearest_neighbours_Å": {"Ca–Cd": 3.3, "Ca–In": 3.31}, "neighbours": {"Ca": "6 Cd (2 at 3.30 and 4 at 3.31 Å), 2 In at 3.31 Å and 6 Ca (1 at 3.79, 1 at 3.80 and 4 at 3.84 Å)", "Cd1": "8 Ca at 3.31 Å", "Cd2": "8 Ca (4 at 3.30 and 4 at 3.31 Å)", "In": "8 Ca at 3.31 Å"}, "shortest_distances_of_other_pairs_Å": {"Cd–Cd": 3.78, "Cd–In": 3.8}, "lowest_mixture_of_other_formulas": [{"formula": "CaCd", "space_group": "Pm-3m", "share_of_atoms": 0.5, "formation_energy_eV_per_atom": -0.374, "structure_is_from": "the Materials Project"}, {"formula": "Ca2CdIn", "space_group": "Fm-3m", "share_of_atoms": 0.5, "formation_energy_eV_per_atom": -0.497, "structure_is_from": "the Materials Project"}], "energy_above_that_mixture_meV_per_atom": 0}, "structure": {"cell": {"a": 5.427, "c": 15.167}, "sites": [["Ca", "8g", 0, 0.5, 0.1252], ["Cd", "2a", 0, 0, 0], ["Cd", "4e", 0, 0, 0.2495], ["In", "2b", 0, 0, 0.5]], "relaxed_in": "r²SCAN", "before_relaxation": {"source": "a calculated one from the Alexandria database", "space_group": "I4/mmm", "cell": {"a": 5.473, "c": 15.182}, "sites": [["Ca", "8g", 0, 0.5, 0.1248], ["Cd", "2a", 0, 0, 0], ["Cd", "4e", 0, 0, 0.2503], ["In", "2b", 0, 0, 0.5]]}}, "notes_on_the_results": {"notes": ["The relaxed crystal is itself among the listed phases, one from Alexandria.", "No lower state came from starting with parallel spins. The first, coarse run had moments, which died in the relaxation."]}, "run_times": {"relaxation_and_ground_state": ["The learned potential PET-MAD, first guess at the structure, which DFT may not use (8 atoms): 13 s on 4 vCPUs (Intel Xeon).", "r²SCAN single point, 5 runs (8 atoms): from 6 s (147 k-points, light settings) to 20 s (392 k-points) on 4 vCPUs (Intel Xeon), summing to 69 s.", "r²SCAN relaxation, 3 runs (8 atoms): from 6 s to 12 s (both of those: 200 k-points, spin-polarised, 4 steps) on 16 vCPUs, summing to 24 s.", "r²SCAN single point with band energies (8 atoms, 200 k-points, bands at 99 k-points): 46 s on 4 vCPUs (Intel Xeon).", "Together these used 15 vCPU-minutes."]}}